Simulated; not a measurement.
{"formula": "CdAlBiTe", "space_group": "R3m", "property": "electric field gradients and quadrupole couplings", "method": {"name": "r²SCAN+rVV10", "program": "dft", "known_error": "In our tests on 74 crystals, 83 quadrupole couplings of various elements lay typically 10% from the measured ones, and within 25% four times in five, though small ones can be far off."}, "notes": ["The gradients are for atoms at rest. Vzz is the tensor's principal value of largest size. A coupling is the size of eQVzz/h, for the isotope's tabulated quadrupole moment Q (Stone, IAEA, INDC(NDS)-0833, 2021, and for Bi arXiv:2503.19488). The gradients are calculated with harder PAW data than usual, which can change the gradients at elements other than Bi by about a tenth.", "Spin–orbit coupling is left out, which can move the gradients at and beside Bi and Te. In our tests it moved some heavy elements' by next to nothing, and Bi's in Bi₂Se₃ by over half.", "The remaining notes are on the crystal's structure and ground state.", "Without spin–orbit coupling, the gap in r²SCAN+rVV10 of a compound of Pb, Bi or Po can be far wider than the real one, as it is in PbTe and Bi₂Te₃.", "With spin–orbit coupling a gap in r²SCAN+rVV10 is usually too narrow, so it needn't be nearer the real one than the gap without."], "values": {"sites": {"Cd": {"Vzz_1e21_V_per_m2": -5.0, "asymmetry": 0.0}, "Al": {"Vzz_1e21_V_per_m2": 0.88, "asymmetry": 0.0, "isotope": "27Al", "quadrupole_coupling_size_MHz": 3.12, "highest_NQR_line_MHz": 0.937}, "Bi": {"Vzz_1e21_V_per_m2": -5.24, "asymmetry": 0.0, "Vzz_axis": "along c (towards a neighbouring Cd)", "isotope": "209Bi", "quadrupole_coupling_size_MHz": 53.4, "highest_NQR_line_MHz": 8.91}, "Te": {"Vzz_1e21_V_per_m2": 9.86, "asymmetry": 0.0}}}, "structure": {"cell": {"a": 4.522, "c": 22.387}, "sites": [["Cd", "3a", 0, 0, 0], ["Al", "3a", 0, 0, 0.4989], ["Bi", "3a", 0, 0, 0.1271], ["Te", "3a", 0, 0, 0.6175]], "relaxed_in": "r²SCAN+rVV10", "starting_structure": "a calculated one, made by putting other elements into a structure from the Materials Project or the Crystallography Open Database and relaxing it with the learned potential PET-OMat"}, "ground_state": {"method": "r²SCAN+rVV10", "program": "dft", "energy_above_hull_meV_per_atom": 13, "magnetic_order": "none"}, "notes_on_the_results": {"notes": ["By Löwdin's projections, Bi's p orbital along the axis of Vzz holds 1.40 electrons, and the two across it 1.17 each on average. These counts move charge from anions to cations, so they compare only between sites with like neighbours, and to about 0.03 electron. They can explain a change of tens of percent in a gradient, but no smaller one."]}, "run_times": {"this_property": ["r²SCAN+rVV10 single point with electric field gradients (4 atoms, 256 k-points, 800 eV cutoff): 11 s on 4 vCPUs (AMD EPYC).", "r²SCAN+rVV10 single point (4 atoms, 256 k-points): 15 s on 4 vCPUs (Intel Xeon).", "Together these used 1.7 vCPU-minutes."]}}